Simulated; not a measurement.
{"formula": "La3RhGe", "space_group": "Pnma", "property": "Bader charges", "method": {"name": "r²SCAN, with Bader's analysis of the density", "program": "our DFT code", "known_error": "In our tests on over 100 crystals, our DFT code's and VASP's mean charges of an element differed by 0.01 e in the median, and by about 0.3 e at most, in perchlorates, where our DFT code's match a calculation with all the electrons."}, "notes": ["Sites are numbered by element in the order of the structure's list, and are given only where an element's atoms differ by 0.05 e or more.", "A Bader charge is not an oxidation state: in a salt it's usually smaller, and in an alloy it also counts how the atoms share the space.", "Our own script averages the atoms' charges, and gives any maximum of the density on a bond between two like atoms of a non-metal or metalloid to those atoms.", "Electrons between the atoms, as in an electride, count as an atom's unless the density has a maximum there."], "caution": "The crystal's structure or ground state is in some doubt; see the notes after the results.", "structure": {"cell": {"a": 12.15, "b": 4.315, "c": 11.083}, "sites": [["La", "4c", 0.0494, 0.25, 0.1487], ["La", "4c", 0.2156, 0.25, 0.7933], ["La", "4c", 0.3818, 0.25, 0.0394], ["Rh", "4c", 0.0035, 0.25, 0.6801], ["Ge", "4c", 0.3179, 0.25, 0.5004]], "relaxed_in": "r²SCAN", "starting_structure": "a calculated one from the Alexandria database"}, "values": {"mean_charges_e": {"La": 1.19, "Rh": -1.74, "Ge": -1.83}, "charges_of_unlike_sites_e": {"La1": 1.33, "La2": 1.11, "La3": 1.13}, "mean_basin_volumes_Å3": {"La": 26.1, "Rh": 31.2, "Ge": 35.8}}, "ground_state": {"method": "r²SCAN", "program": "our DFT code", "energy_above_hull_meV_per_atom": 77, "magnetic_order": "ferromagnetic", "kind_of_order_is_decided_in_this_method": false}, "notes_on_the_results": {"notes": ["The remaining notes are on the crystal's structure and ground state.", "The magnetic order is undecided, since a rougher run with opposed spins, which are slight within the atomic spheres, ended near or below parallel spins and wasn't followed up. DFT often gives a metal weak moments that the real one lacks, so this one's may not be real."]}, "run_times": {"this_property": ["Our DFT code, r²SCAN single point with Bader charges (20 atoms, 162 k-points, spin-polarised): 2.7 min on 16 vCPUs (Intel Xeon)."]}}